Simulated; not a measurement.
{"formula": "HgInAsSe", "space_group": "R3m", "property": "point defect", "of": {"defect": "Hg on In's site"}, "method": {"name": "r²SCAN+rVV10 supercell at one k-point, searched from several starting structures in PBEsol, corrected for its size, and set against HSE06's band edges", "program": "VASP 6.6.1, with our DFT code for the band edges and the permittivity, and pydefect 0.10.1 for the correction", "known_error": "This sort of defect wasn't checked systematically, but donors' levels deeper than 0.1 eV were 0.4 eV from measured ones on average, and anion vacancies' 0.6 eV; formation energies were 0.5 eV off for Schottky and Frenkel pairs, nearly all in halides, and a like calculation of neutral oxygen vacancies was 0.8 eV off; those tests had no host whose gap r²SCAN closes."}, "notes": ["Charges from +1 to −1 were calculated, in a supercell of 48 atoms whose images lie 11.4 Å apart. There, at one mean-value k-point, away from Γ, VASP relaxed nine defect structures with PBEsol, and then, with r²SCAN+rVV10, the best at each charge that the defect held. A relaxation stops, often at its first step in the second functional, once it is predicted to gain under 4 meV more in the first or 8 meV in the second, and that gain is counted. One that runs out of steps may have up to 50 meV left. The size correction (after Kumagai and Oba) uses a static permittivity of 16.0 to 18.5 by axis, from our DFT code's perturbation theory with r²SCAN. That functional gives this crystal next to no gap, so the permittivity is a rough one, from a coarse k-mesh that avoids the points of high symmetry."], "caution": "Some of these results are doubtful; see the notes after them.", "values": {"host_band_gap_eV": 0.2, "stable_charges": [0, -1], "transition_levels": [{"charges": "0/-1", "above_valence_band_eV": 0.02, "below_conduction_band_eV": 0.18, "kind": "shallow acceptor"}], "formation_energy_with_fermi_level_at_valence_band_top_eV": {"+1": 1.77, "0": 1.1, "-1": 1.12}, "formation_energy_with_fermi_level_in_mid_gap_eV": 1.02, "growth_for_these_energies": {"favours_the_defect": "most", "chemical_potentials_from_elements_at_0_K_eV": {"Hg": 0.0, "In": -0.72}, "in_equilibrium_with": ["the phases into which the crystal would decompose, in its place", "elemental As", "elemental Hg", "solid InAs from the Materials Project"]}}, "structure": {"cell": {"a": 4.311, "c": 21.274}, "sites": [["Hg", "3a", 0, 0, 0], ["In", "3a", 0, 0, 0.4926], ["As", "3a", 0, 0, 0.1207], ["Se", "3a", 0, 0, 0.6159]], "relaxed_in": "r²SCAN+rVV10", "starting_structure": "a calculated one, made by putting other elements into a structure from the Materials Project or the Crystallography Open Database and relaxing it with the learned potential PET-OMat"}, "ground_state": {"method": "r²SCAN+rVV10", "program": "our DFT code", "energy_above_hull_meV_per_atom": 24, "magnetic_order": "none"}, "notes_on_the_results": {"notes": ["Aligned by the mean electrostatic potential, HSE06's valence-band top lies 0.18 eV below r²SCAN+rVV10's, and its conduction-band bottom 0.03 eV above r²SCAN+rVV10's, whose gap is 0.00 eV with the supercell's settings. Since its bands meet or nearly do, r²SCAN+rVV10's edges needn't be the same states as HSE06's, so whatever rests on them is rough. Spin–orbit coupling is left out, and may narrow that gap by up to a few tenths of an eV. Unless it is said below, a deep level stays put while those edges move, so its depth changes by that edge's shift.", "The level (0/−1) is shallow: no deeper state of its hole was found by a search that began in PBEsol, and a hydrogen-like model with a calculated band mass of 0.55 free-electron masses binds it by roughly 0.024 eV. No positive state was found to be stable in the gap (though the crossing (+1/−1) lies only 0.32 eV inside the valence band).", "At a charge of −1, it has 3 As at 2.60 Å and 1 Se at 2.74 Å, where In had 3 As at 2.62 Å and 1 Se at 2.62 Å.", "At a charge of +1 it or the atoms near it can rearrange, but the best such structure that was found misses being stable by 0.67 eV where it comes nearest: it has 3 As at 2.57 to 2.62 Å and 1 Se at 2.81 Å, where In had 3 As at 2.62 Å and 1 Se at 2.62 Å, and 2 Se atoms have moved 0.8 to 1.1 Å off their sites, and two Se have formed a bond of 2.43 Å.", "These energies put the crystal 24 meV per atom above its competing phases of other formulas, which is within the functional's error, so it is taken as level with them, which narrows the chemical potentials' range or fixes them.", "With so narrow a gap in r²SCAN the bands are far from parabolic, so the band mass is rough, and so is a shallow level's depth. Only the nearest neighbours are listed, so longer bonds may be left out.", "The remaining notes are on the crystal's structure and ground state.", "The ground state's bands, in r²SCAN+rVV10, touch or overlap only slightly, and that functional can close a real gap."]}, "run_times": {"this_property": ["Our DFT code, r²SCAN single point, 2 runs (4 atoms): 4 s (108 k-points) and 31 s (2,048 k-points) on 4 vCPUs (AMD EPYC).", "Our DFT code, r²SCAN single point with band energies, 2 runs (4 atoms, 500 k-points): 13 s (bands at 3 k-points) and 22 s (bands at 213 k-points) on 4 vCPUs (AMD EPYC).", "Our DFT code, r²SCAN single point with band energies (4 atoms, 500 k-points, bands at 663 k-points): 14 s on 16 vCPUs (AMD EPYC).", "Our DFT code, HSE06 single point (4 atoms, 196 k-points): 37 s on 16 vCPUs (AMD EPYC).", "Our DFT code, HSE06 single point with band energies, 2 runs (4 atoms, 196 k-points, bands at 3 k-points): 47 to 57 s each on 16 vCPUs (AMD EPYC).", "Our DFT code, r²SCAN single point with band energies (4 atoms, 196 k-points, bands at 4 k-points): 4 s on 4 vCPUs (AMD EPYC).", "Our DFT code, r²SCAN DFPT permittivity and Born charges with their ground state (4 atoms, 64 k-points): 82 s on 4 vCPUs (AMD EPYC).", "Our DFT code, r²SCAN DFPT Γ-point phonons with their ground state (4 atoms, 64 k-points): 3.2 min on 4 vCPUs (AMD EPYC).", "pydefect, finite-size charge corrections, 8 runs: 2 to 3 s each on 4 vCPUs (AMD EPYC), summing to 19 s.", "Its runs, timed or not, include those on the perfect crystal, and any on an element, but not those behind its hull of competing phases."]}}